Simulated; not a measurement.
{"formula": "Ti3Ir2Ga", "space_group": "P4/mmm", "property": "magnetic ground state among collinear orders", "method": {"name": "r²SCAN", "program": "dft", "known_error": "On metals with no moment on V to Ni or in an f shell in our tests, it told rightly whether a magnet has a net moment or is an antiferromagnet in 4 of 7, gave moments to 7 of 18 that have no magnetic order, and made weak magnets' moments several times too large. Its competing phases and elements may have used any of our builds. Put on one zero, their energies agreed within 0.13 meV per atom in nine of ten, but about one magnetic run in fifty ended in another state."}, "notes": ["The moments are spins alone, and a site's is that within a sphere whose radius is about 0.4 of its atom's shortest bond.", "A label such as Ti1 counts that element's sites, in the structure's order.", "The values with spin–orbit coupling rest on a further run, with no atom moved and the spins started along c. All the others leave it out.", "r²SCAN can give a metal moments that are too large, or that the real one lacks, and can choose the wrong order."], "caution": "Some of these results are doubtful; see the notes after them.", "structure": {"cell": {"a": 2.897, "c": 10.994}, "sites": [["Ti", "1a", 0, 0, 0], ["Ti", "2g", 0, 0, 0.3171], ["Ir", "2h", 0.5, 0.5, 0.1523], ["Ga", "1d", 0.5, 0.5, 0.5]], "relaxed_in": "r²SCAN", "starting_structure": "a calculated one from the Alexandria database"}, "values": {"magnetic_order": "antiferromagnetic", "kind_of_order_is_decided_in_this_method": false, "net_moment_μB_per_formula_unit": 0.0, "site_moments_μB": {"Ti1": [0.1, -0.1], "Ti2": [0.55, -0.55]}, "with_spin_orbit": {"sizes_of_spin_moments_μB": {"Ti": {"from": 0.09, "to": 0.53}}}, "without_it_on_the_same_k_points": {"sizes_of_spin_moments_μB": {"Ti": {"from": 0.09, "to": 0.53}}}, "list_of_orders": [{"order": "the ground state's order (spins opposed in none of the Ti2–Ti2 pairs at 2.90 Å, all at 3.97 Å and none at 6.96 Å)", "energy_meV_per_magnetic_atom": -0.1}, {"order": "parallel spins", "energy_meV_per_magnetic_atom": 0}, {"order": "spins opposed in none of the Ti2–Ti2 pairs at 2.90 Å, all at 3.97 Å and all at 6.96 Å", "energy_meV_per_magnetic_atom": 1.8}, {"order": "spins opposed in none of the Ti2–Ti2 pairs at 2.90 Å, none at 3.97 Å and all at 6.96 Å", "energy_meV_per_magnetic_atom": 2.4}]}, "ground_state": {"method": "r²SCAN", "program": "dft", "energy_above_hull_meV_per_atom": 40}, "notes_on_the_results": {"notes": ["By their coarse meshes of k-points, the list's energies can be several meV off.", "The magnetic order is undecided, since the lowest states are too close to rank with confidence. One of them has a net moment of 1.1 μB per formula unit, and the values are for another. Spins are parallel out to 2.90 Å, and opposed in all of the Ti2–Ti2 pairs at 4.02 Å and in none at 4.10 Å. The spins form (001) layers 4.0 to 7.0 Å apart, two up and two down.", "This is the lowest state found from 14 collinear starts. The list's distances and energies, per magnetic atom, are from rougher runs with fewer k-points, on the structure relaxed from parallel spins. With the two compared states relaxed and with the full k-points, this state lies 1.1 meV per magnetic atom below parallel spins. The list leaves out further states, from +10.8 up. The atoms that count as magnetic here are 2/3 of the Ti."]}}